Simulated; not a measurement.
{"formula": "Fr2OsBrClF4", "space_group": "Fmm2", "property": "relaxed structure and formation energy", "method": {"name": "r²SCAN", "program": "dft", "known_error": "On oxides and halides in our tests, it missed measured formation enthalpies by 0.07 eV per atom and volumes by 1% on average."}, "notes": ["A learned potential took the relaxation's first steps, and DFT finished it. No distortion of lower symmetry was looked for, except any that an order of spins or orbitals brings, so the crystal may be unstable against one.", "The values with spin–orbit coupling rest on a further run, with no atom moved and the spins started along c. All the others leave it out.", "The hull is built from a list of measured and predicted phases of these elements, in the same method. Most of those were relaxed by a learned potential and then loosely by DFT, which in a few left the potential's cell as it was.", "A label such as F1 counts that element's sites, in the structure's order.", "Nearly all the compounds of Fr from which the hull is built are copies of like elements' compounds, so a missing competing phase is likelier than usual.", "Francium has no stable isotope, so this crystal is radioactive.", "Its gap is called direct or indirect in the zone of the magnetic cell, which is twice as large as the crystal's primitive cell and folds its bands.", "The magnetic orders were compared without spin–orbit coupling, which is strong on Os, and can change which is lowest.", "r²SCAN can choose the wrong magnetic order, or give one to a crystal that really has none."], "caution": "Some of these results are doubtful; see the notes after them.", "values": {"formation_energy_eV_per_atom": -2.088, "energy_above_hull_meV_per_atom": 19, "band_gap_eV": 0.69, "gap_is_direct": false, "least_direct_gap_eV": 0.77, "density_g_per_cm3": 6.01, "volume_Å3_per_atom": 25.42, "magnetic_order": "antiferromagnetic", "kind_of_order_is_decided_in_this_method": true, "net_moment_μB_per_formula_unit": 0.0, "formation_energy_with_spin_orbit_eV_per_atom": -2.097, "band_gap_with_spin_orbit_eV": 0.72, "dimensions_of_bonding": 3, "is_polar": true, "nearest_neighbours_Å": {"Os–F": 1.91, "Os–Cl": 2.35, "Os–Br": 2.5, "Fr–F": 3.31}, "neighbours": {"Fr": "8 F at 3.31 to 3.53 Å, 2 Cl at 3.65 Å and 2 Br at 3.67 Å", "Os": "4 F (2 at 1.91 and 2 at 1.98 Å), 1 Cl at 2.35 Å and 1 Br at 2.50 Å [OsF₄ClBr octahedron]", "Br": "1 Os at 2.50 Å and 4 Fr at 3.67 Å", "Cl": "1 Os at 2.35 Å and 4 Fr at 3.65 Å", "F1": "1 Os at 1.98 Å and 4 Fr (2 at 3.31 and 2 at 3.40 Å)", "F2": "1 Os at 1.91 Å and 4 Fr (2 at 3.43 and 2 at 3.53 Å)"}, "lowest_mixture_of_other_formulas": [{"formula": "FrOsF6", "space_group": "R-3", "share_of_atoms": 0.593, "formation_energy_eV_per_atom": -2.41, "structure_is_by_analogy": true}, {"formula": "FrBr", "space_group": "Pm-3m", "share_of_atoms": 0.222, "formation_energy_eV_per_atom": -1.956, "structure_is_by_analogy": true}, {"formula": "Fr2OsCl6", "space_group": "I4/mmm", "share_of_atoms": 0.167, "formation_energy_eV_per_atom": -1.459, "structure_is_by_analogy": true}, {"formula": "Os", "share_of_atoms": 0.018}], "energy_above_that_mixture_meV_per_atom": 19}, "structure": {"cell": {"a": 9.924, "b": 10.704, "c": 8.615}, "sites": [["Fr", "8b", 0.25, 0.25, 0], ["Os", "4a", 0, 0, 0.2403], ["Br", "4a", 0, 0, 0.9504], ["Cl", "4a", 0, 0, 0.513], ["F", "8c", 0, 0.1854, 0.2418], ["F", "8d", 0.1929, 0, 0.2407]], "relaxed_in": "r²SCAN", "before_relaxation": {"source": "a guess, made by putting other elements into another crystal's structure, with its cell estimated from like compounds, by learned potentials and a fit to DFT's volumes", "space_group": "I4mm", "cell": {"a": 7.174, "c": 8.685}, "sites": [["Fr", "4b", 0, 0.5, 0], ["Os", "2a", 0, 0, 0.2424], ["Br", "2a", 0, 0, 0.9522], ["Cl", "2a", 0, 0, 0.5157], ["F", "8c", 0.1951, 0.1951, 0.2437]]}}, "notes_on_the_results": {"notes": ["The crystal's relaxation began in space group I4mm with 9 atoms in the primitive cell, and didn't keep that symmetry.", "The formation energy is relative to bcc Fr (a calculated form, as the solid has never been made), hcp Os, solid Br₂, Cl₂ molecules and F₂ molecules.", "No other structure of this formula was found to lie lower.", "The starting structure's symmetry leaves electrons in a partly filled degenerate level, so strains that split it were tried too, and led to this state.", "Without a U, the gap in r²SCAN of a compound with moments on an open d shell can be several times too narrow.", "By the formula's charges, its Os has four 5d electrons, and in an octahedron spin–orbit coupling usually leaves such an ion with no moment (J = 0). So the real crystal may well have no moments on Os, and no order of them. In our tests K₂OsBr₆ and Ba₂YIrO₆ kept their moments even with the coupling, though both are really non-magnetic (Warzanowski et al., doi:10.1103/PhysRevB.108.125120, 2023; and Hammerath et al., arXiv:1707.06027, 2017)."]}, "run_times": {"relaxation_and_ground_state": ["The learned potential PET-MAD, first guess at the structure, which DFT may not use (9 atoms): 13 s on 4 vCPUs (Intel Xeon).", "r²SCAN single point, 14 runs: from 18 s (9 atoms, 5×5×5 k-mesh, light settings) to 2.1 min (9 atoms, 384 k-points, spin-polarised) on 4 vCPUs (Intel Xeon), summing to 17 min.", "r²SCAN single point, 4 runs (spin-polarised): from 27 s (18 atoms, 96 k-points) to 98 s (36 atoms, 32 k-points, light settings) on 16 vCPUs (Intel Xeon), summing to 3.3 min.", "r²SCAN relaxation, 2 runs (9 atoms, spin-polarised): 2.0 min (105 k-points, 11 steps) and 2.1 min (192 k-points, 6 steps) on 16 vCPUs (Intel Xeon).", "r²SCAN single point with band energies, 3 runs (18 atoms, spin-polarised): from 29 s (96 k-points, bands at 26 k-points) to 1.9 min (96 k-points, bands at 70 k-points) on 16 vCPUs, summing to 3.0 min.", "r²SCAN+SOC single point with band energies (18 atoms, 32 k-points, bands at 12 k-points): 4.1 min on 16 vCPUs (Intel Xeon).", "Together these used 5.0 vCPU-hours."]}}